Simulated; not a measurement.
{"formula": "ZrTa2", "space_group": "Fd-3m", "property": "optical response and colour of a metal", "method": {"name": "r²SCAN", "program": "dft", "known_error": "In our tests on 21 metals, its reflectance near 633 nm missed the measured one by 4 percentage points in the median, but by 19 to 28 in copper, TiN and AuAl₂, and in an earlier test by 38 in VN."}, "notes": ["The spectrum is that of independent particles, without local fields or spin–orbit coupling. The free electrons' damping isn't calculated, but taken as 0.1 eV. The transitions between bands are smeared by 0.1 eV, and their lifetimes, which would smooth peaks and dips, are left out.", "A reflectance is a flat surface's at normal incidence, and the colour is that of its mirror reflection in daylight. They and ε are means over polarisations. The film is free-standing and has that mean ε, and the sunlight is AM1.5G. The sphere is far smaller than the wavelength, and a value for a range is a mean over photon energy. The dip is the lowest clear local minimum from 390 to 750 nm, and its place is only rough.", "These are the figures of the magnetic order that is given, and can change much with that order. The plasma energy and colour can be far off if the moments are false.", "The lowest plasmon is taken as the first energy at which ε₁ rises through zero with an ε₂ under 2, or under 5 if that zero is sharp. The strongest peak of energy loss can lie far higher. Over 8 eV ε₁ often grazes zero, so the plasmon can be many eV wide, and another zero could have counted. Its energy hasn't been tested against measurement."], "caution": "The crystal's structure or ground state is in some doubt; see the notes after the results.", "structure": {"origin_choice": 2, "cell": {"a": 7.861}, "sites": [["Zr", "8a", 0.125, 0.125, 0.125], ["Ta", "16d", 0.5, 0.5, 0.5]], "relaxed_in": "r²SCAN", "starting_structure": "a calculated one from the Open Quantum Materials Database"}, "values": {"unscreened_plasma_energy_of_free_electrons_eV": 4.25, "lowest_plasmon_eV": 18.99, "interband_onset_eV": null, "reflectance_percent": {"450 nm": 62, "550 nm": 58, "633 nm": 54, "650 nm": 54}, "permittivity_at_633_nm": {"ε1": 5.9, "ε2": 25}, "dip_in_reflectance": {"wavelength_nm": 670, "reflectance_percent": 54}, "interband_ε2": {"0.5 eV": 83, "0.75 eV": 27, "1 eV": 32, "1.25 eV": 32, "1.5 eV": 26, "2 eV": 25, "3 eV": 23, "5 eV": 11}, "colour_CIELAB": {"L*": 80, "a*": -2, "b*": -4, "C*": 4}, "sunlight_absorbed_by_an_opaque_piece_percent": 38, "daylight_through_a_10_nm_film_percent": 15, "absorption_of_a_small_sphere_in_water_um2_per_um3": {"400 to 700 nm": 9.5, "700 to 1350 nm": 4.9}, "mean_interband_ε2_from_800_to_2500_nm": 34}, "ground_state": {"method": "r²SCAN", "program": "dft", "energy_above_hull_meV_per_atom": 97, "magnetic_order": "ferromagnetic"}, "notes_on_the_results": {"notes": ["The mean ε₁ first rises through zero at 1.57 eV, but with an ε₂ of 25 that is too damped to count as a plasmon. The lowest zero that is sharp, or has little loss, is the plasmon at 18.99 eV.", "Up to 8 eV, the mean ε₂ of the transitions between bands has local peaks of 31 at 2.3 eV and 11 at 4.8 eV. It is already over 1 at 0.3 eV, the lowest energy that is looked at, so no onset is given. A clear window, in which it stays under 1 just above the plasmon, is looked for only where the plasmon lies under 5 eV.", "The absorption of a small sphere of it in water has no strong, clear peak between 0.5 and 5 eV, but rises to 49 μm² per μm³ by 5 eV. The sphere's plasmon needs ε₁ near −3.5 and a small ε₂.", "The remaining notes are on the crystal's structure and ground state.", "Another structure of this formula, one built by analogy with a form of ZrV₂, in space group P6_3/mmc, lies 35 meV per atom below the crystal.", "DFT often gives a metal weak moments that the real one lacks, so this one's may not be real.", "Spin–orbit coupling takes the ground state's largest spin moment from 0.32 to 0.16 μB."]}, "run_times": {"this_property": ["r²SCAN single point with independent-particle optics (6 atoms, 9×9×9 k-mesh, 106 bands, k·p interpolation between the k-points, spin-polarised): 46 s on 4 vCPUs (Intel Xeon)."]}}